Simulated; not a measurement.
{"formula": "FeSe2O5", "space_group": "C2/c", "property": "magnetic ordering temperature, exchange couplings and magnons", "method": {"name": "r²SCAN+U (U = 2.5 eV on Fe) fit to collinear orders' energies, with a classical Monte Carlo", "program": "The DFT code and UppASD 6.0.2", "known_error": "On oxides and fluorides with a U it was mostly too low, and came within a quarter of the measured ordering temperature for 7 of 9 in our first test but only 1 of 11 in a second, where it gave 0.1 to 2 times the measured one, and it was far too high for a ferromagnetic iodide."}, "notes": ["The couplings are from the energies of collinear orders, with the relaxed crystal held. 16 runs were made, in cells of up to 32 atoms. The k-meshes have 24 to 45 points.", "The magnons are from linear spin-wave theory without anisotropy.", "The Curie–Weiss temperature is much rougher than an ordering temperature, and can have the wrong sign where couplings compete.", "A coupling's neighbours are the number of such pairs that an atom of its first site has, on average.", "With the same couplings, quantum spins S would have mean-field and Curie–Weiss temperatures (S + 1)/S times as large as these classical ones.", "With a U the couplings and magnons may still be too strong. Classical spins order too low, which can hide that in the temperature.", "The remaining notes are on the crystal's structure and ground state.", "In our tests on oxides, the gap in r²SCAN with a U missed measured ones by 0.5 eV on average, and was about as often too wide as too narrow.", "r²SCAN+U can choose the wrong magnetic order, or give one to a crystal that really has none."], "caution": "Some of these results are doubtful; see the notes after them.", "values": {"neel_temperature_K": 8.1, "mean_field_temperature_K": 13, "curie_weiss_temperature_K": -9.1, "model_keeps_the_order": true, "magnon_bandwidth_meV": 1.9, "fastest_magnon_speed_km_per_s": 1.1, "slowest_magnon_speed_km_per_s": 0.17, "mean_spins_with_what_they_induce_μB": {"Fe": 4.0}, "chief_couplings": [{"pair": "Fe–Fe", "distance_Å": 3.37, "neighbours": 2, "spins": "opposed", "J_meV": 0.08}, {"pair": "Fe–Fe", "distance_Å": 5.23, "neighbours": 2, "spins": "parallel", "J_meV": 0.23}, {"pair": "Fe–Fe", "distance_Å": 6.69, "neighbours": 4, "spins": "opposed", "J_meV": -0.74}]}, "structure": {"cell": {"a": 7.942, "b": 10.76, "c": 5.896, "beta": 118.52}, "sites": [["Fe", "4e", 0, 0.0759, 0.25], ["Se", "8f", 0.1489, 0.3561, 0.1236], ["O", "4e", 0, 0.4234, 0.25], ["O", "8f", 0.1484, 0.0686, 0.6702], ["O", "8f", 0.188, 0.2113, 0.235]], "relaxed_in": "r²SCAN+U (U = 2.5 eV on Fe)", "starting_structure": "a guess, made by putting other elements into another crystal's structure, and relaxing or resizing it with learned potentials"}, "ground_state": {"method": "r²SCAN+U", "program": "dft", "energy_above_hull_meV_per_atom": 40, "magnetic_order": "antiferromagnetic"}, "notes_on_the_results": {"notes": ["They are fitted to E = −Σ J e·e over pairs of unit vectors, so a positive J favours parallel spins. There are 7 couplings, out to 7.3 Å, which take in those of longer bonds. Of the couplings, 4 are too small to tell from none, and taken as none. The fit misses the energies by 0.05 meV per spin, where those energies span 3.4 meV per spin. So large a misfit could hide weak couplings that matter, so the results are rough.", "All of one atom's couplings add up to: Fe +3.27 meV. In such a sum each counts as positive where it favours this order. In the model, parallel spins lie 2.8 meV per spin above this order, with the structure held.", "In the model this order is stable against every small turn, so no spiral, canting or other order lies lower."]}, "run_times": {"this_property": ["r²SCAN+U single point, 14 runs (32 atoms, 24 k-points, spin-polarised): 8 to 32 s each on 16 vCPUs, summing to 3.8 min.", "r²SCAN+U single point, 2 runs (16 atoms, 45 k-points, spin-polarised): 14 to 36 s each on 4 vCPUs.", "UppASD, classical Heisenberg Monte Carlo temperature scan with the model's ground state and spin waves (4 spins and 16 couplings per cell, supercells of some thousands of spins): 16 s on 16 vCPUs (Intel Xeon).", "Together these used 68 vCPU-minutes."]}}